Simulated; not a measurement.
{"formula": "BaBiAsO6", "space_group": "P312", "property": "phonon spectrum", "method": {"name": "harmonic phonons by finite displacements in r²SCAN", "program": "The DFT code for the forces and phonopy 4.13 for the dynamical matrices, with our own scripts for the force constants, their interpolation and the sums", "known_error": "In our tests of r²SCAN on insulators without moments, the highest optical frequency at Γ, without any longitudinal shift, was typically 1.3% from the measured one (91 crystals) and the entropy at 298 K 1.2% (62), with nine in ten within about 6 and 4%, but one soft polar mode was 30% too low. Those tests had phonopy's usual interpolation, and not this one, which hasn't been tested against measurement. It's least sure for the softest sound waves, which it can make too stiff or too soft, and so for the displacements, above all in layers, chains or molecules."}, "notes": ["The force constants are from frozen waves at 4 distinct wavevectors, on a superlattice that is at least 10 Å across.", "The LO–TO splitting is from Born charges and ε∞ found by perturbation theory with r²SCAN.", "The sums over the modes are given whether or not the crystal survives to each temperature, and leave out anharmonicity and thermal expansion.", "An instability between the calculated wavevectors could be missed, as could a weak one to a uniform strain.", "The Debye temperature is that of a Debye spectrum with the same mean frequency, and can lie far from the usual one, which rests on the sound waves.", "The vibrations are calculated without spin–orbit coupling, which can shift them with such heavy atoms.", "The remaining notes are on the crystal's structure and ground state.", "The gap in r²SCAN is typically 20 to 30% too narrow, by our tests."], "structure": {"cell": {"a": 5.277, "c": 5.786}, "sites": [["Ba", "1a", 0, 0, 0], ["Bi", "1d", "1/3", "2/3", 0.5], ["As", "1f", "2/3", "1/3", 0.5], ["O", "6l", 0.4003, 0.0355, 0.6898]], "relaxed_in": "r²SCAN", "starting_structure": "a calculated one from the Alexandria database"}, "values": {"has_imaginary_modes": false, "highest_frequency_cm-1": 663, "optical_frequencies_at_gamma_cm-1": [90, 90, 106, 125, 191, 191, 260, 266, 266, 294, 339, 339, 439, 439, 473, 473, 527, 527, 552, 576, 617, 645, 645, 658], "frequencies_at_zone_boundary_cm-1": {"L": [37, 58, 80, 100, 107, 116, 162, 195, 202, 238, 242, 259, 268, 363, 382, 442, 456, 505, 526, 531, 539, 576, 593, 614, 638, 657, 658], "M": [48, 57, 83, 88, 107, 115, 165, 192, 207, 233, 246, 262, 271, 357, 377, 446, 453, 499, 518, 527, 554, 585, 596, 623, 643, 644, 659], "A": [51, 51, 76, 76, 84, 130, 148, 186, 186, 264, 267, 267, 286, 341, 341, 443, 443, 476, 476, 532, 532, 578, 616, 640, 640, 649, 657]}, "dispersion_cm-1": {"(ζ, 0, 0)": {"ζ = 0": [0, 0, 0, 90, 100, 106, 125, 191, 199, 260, 266, 288, 294, 339, 362, 439, 445, 473, 526, 527, 552, 576, 617, 622, 645, 645, 658], "ζ = 1/4*": [34, 54, 76, 85, 108, 111, 124, 194, 204, 246, 265, 270, 285, 348, 370, 445, 453, 474, 523, 537, 544, 581, 609, 621, 644, 645, 659], "ζ = 1/2": [48, 57, 83, 88, 107, 115, 165, 192, 207, 233, 246, 262, 271, 357, 377, 446, 453, 499, 518, 527, 554, 585, 596, 623, 643, 644, 659]}, "(ζ, ζ, 0)": {"ζ = 0": [0, 0, 0, 90, 100, 106, 125, 191, 199, 260, 266, 288, 294, 339, 362, 439, 445, 473, 526, 527, 552, 576, 617, 622, 645, 645, 658], "ζ = 1/3*": [61, 67, 94, 98, 103, 110, 166, 192, 194, 233, 242, 265, 281, 344, 384, 436, 487, 494, 514, 516, 565, 585, 589, 619, 638, 649, 659], "ζ = 1/2": [48, 57, 83, 88, 107, 115, 165, 192, 207, 233, 246, 262, 271, 357, 377, 446, 453, 499, 518, 527, 554, 585, 596, 623, 643, 644, 659]}, "(0, 0, ζ)": {"ζ = 0": [0, 0, 0, 90, 90, 122, 155, 191, 191, 265, 266, 266, 294, 339, 339, 439, 439, 473, 473, 527, 527, 575, 617, 645, 645, 649, 658], "ζ = 1/4*": [31, 32, 57, 84, 86, 125, 153, 187, 191, 264, 265, 268, 290, 340, 341, 439, 444, 471, 477, 528, 530, 576, 617, 642, 643, 649, 658], "ζ = 1/2": [51, 51, 76, 76, 84, 130, 148, 186, 186, 264, 267, 267, 286, 341, 341, 443, 443, 476, 476, 532, 532, 578, 616, 640, 640, 649, 657]}}, "density_of_states": {"bin_width_cm-1": 40, "percent_of_modes": [1, 10, 11, 4, 5, 5, 11, 2, 4, 4, 1, 7, 4, 9, 6, 7, 9]}, "mean_frequency_cm-1": 353, "mean_frequency_by_element_cm-1": {"Ba": 93, "Bi": 157, "As": 292, "O": 439}, "debye_temperature_of_the_mean_frequency_K": 677, "widest_gap_cm-1": 45, "branch_groups": [{"branches": 7, "range_cm-1": [0, 167], "kinetic_energy_percent": {"Ba": 42, "Bi": 31, "O": 15, "As": 12}}, {"branches": 2, "range_cm-1": [186, 208], "kinetic_energy_percent": {"O": 86}}, {"branches": 4, "range_cm-1": [231, 294], "kinetic_energy_percent": {"O": 68, "As": 21, "Bi": 10}}, {"branches": 2, "range_cm-1": [339, 392], "kinetic_energy_percent": {"O": 66, "As": 31}}, {"branches": 12, "range_cm-1": [434, 663], "kinetic_energy_percent": {"O": 93}}], "zero_point_energy_meV_per_atom": 65.7, "vibrational_free_energy_meV_per_atom": {"50 K": 65, "100 K": 63, "200 K": 52, "298 K": 34, "600 K": -59, "1000 K": -236}, "vibrational_entropy_J_per_K_mol_atoms": {"50 K": 2.4, "100 K": 6.6, "200 K": 14.6, "298 K": 21.4, "600 K": 36.3, "1000 K": 48.5}, "isochoric_heat_capacity_J_per_K_mol_atoms": {"50 K": 4.1, "100 K": 8.4, "200 K": 15.0, "298 K": 19.0, "600 K": 23.1, "1000 K": 24.2}, "isochoric_specific_heat_at_298_K_J_per_g_K": 0.33, "mean_on_site_force_constant_N_per_m": {"Ba": 84, "Bi": 500, "As": 489, "O": 211}, "rms_displacement_along_one_axis_at_298_K_Å": {"Ba": 0.096, "Bi": 0.074, "As": 0.074, "O": 0.097}, "rms_displacement_along_one_axis_at_0_K_Å": {"Ba": 0.039, "Bi": 0.029, "As": 0.035, "O": 0.058}, "rms_displacement_by_axis_at_298_K_Å": {"Ba": {"c": 0.079, "perpendicular to c": 0.103}, "Bi": {"c": 0.088, "perpendicular to c": 0.065}, "As": {"c": 0.088, "perpendicular to c": 0.067}, "O": {"c": 0.102, "perpendicular to c": 0.094}}}, "ground_state": {"method": "r²SCAN", "program": "dft", "energy_above_hull_meV_per_atom": 106, "magnetic_order": "none"}, "notes_on_the_results": {"notes": ["For the interpolation, each force constant, apart from the dipoles' part, which is summed by Ewald's method, is shared among its pair's periodic images, with weights that fall as the seventh power of their distance, and the shares are then adjusted to meet Born and Huang's conditions of rotational invariance and zero stress. That leaves the modes at the superlattice's own wavevectors as they were calculated.", "The optical frequencies at Γ are without the shift of the longitudinal modes, which takes none above the highest.", "The zone's boundary is listed only where a wave doubles the cell. The softest mode there has 45% of its kinetic energy on Ba, 31% on Bi and 17% on O, and moves the atoms mostly perpendicular to c.", "The dispersion's lines are in the reciprocal axes of the conventional cell, and run from Γ up to the wave that doubles the primitive cell. A point with * is interpolated, which is least sure for the lowest branches, and can make a real mode imaginary, or an imaginary one real. At ζ = 0 the longitudinal modes have their shift for that direction."]}, "run_times": {"this_property": ["r²SCAN single point, 13 runs (9 atoms, 192 k-points): 24 to 38 s each on 4 vCPUs (Intel Xeon), summing to 7.4 min.", "r²SCAN single point, 34 runs (18 atoms, 96 k-points): 9 to 32 s each on 16 vCPUs, summing to 9.7 min.", "r²SCAN DFPT permittivity and Born charges with their ground state (9 atoms, 5×5×5 k-mesh, further k-points of its own for the field's response): 10 s on 16 vCPUs (Intel Xeon).", "phonopy, phonon spectrum and thermal properties from given force constants (9 atoms): 3 s on 4 vCPUs (AMD EPYC).", "phonopy, phonon spectrum and thermal properties from given force constants (9 atoms): 16 s on 1 vCPU (Intel Xeon).", "phonopy, phonon density of states from given force constants (9 atoms): 6 s on 1 vCPU (Intel Xeon).", "phonopy, phonon dispersion from given force constants (9 atoms): 1 s on 1 vCPU (Intel Xeon).", "Together these used 3.1 vCPU-hours."]}}